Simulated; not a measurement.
{"formula": "ZnGa2S4", "space_group": "I-4", "property": "relaxed structure and ground state", "method": {"name": "r²SCAN", "program": "VASP 6.6.1", "in_general": "The crystal is relaxed with density functional theory in VASP, a plane-wave PAW code, using r²SCAN, a meta-GGA functional, with spin. DFT starts from a learned potential's guess (PET-MAD or PET-OMat) where that lies near the starting structure, and from the starting structure too where the guess goes far. A few collinear magnetic orders are tried wherever a moment survives, and the relaxation keeps the starting symmetry unless such an order lowers it. All this is at 0 K, for perfectly ordered crystals, without zero-point energy, spin–orbit coupling, a Hubbard U or long-range dispersion forces. VASP gives the energies, forces and stresses, and our own optimiser moves the atoms and the cell, with the stress corrected for the finite cutoff."}, "structure": {"cell": {"a": 5.312, "c": 10.397}, "sites": [["Zn", "2a", 0, 0, 0], ["Ga", "2b", 0, 0, 0.5], ["Ga", "2c", 0, 0.5, 0.25], ["S", "8g", 0.241, 0.2504, 0.6301]], "relaxed_in": "r²SCAN", "starting_structure": "a calculated one from the Materials Project", "before_relaxation": {"space_group": "I-4", "cell": {"a": 5.309, "c": 10.415}, "sites": [["Zn", "2a", 0, 0, 0], ["Ga", "2b", 0, 0, 0.5], ["Ga", "2c", 0, 0.5, 0.25], ["S", "8g", 0.2409, 0.2506, 0.6301]]}}, "values": {"volume_Å3_per_atom": 20.96, "density_g_per_cm3": 3.77, "formation_energy_eV_per_atom": -0.889, "cohesive_energy_eV_per_atom": 3.58, "band_gap_eV": 2.91, "least_direct_gap_eV": 2.91, "magnetic_order": "none"}, "notes_on_the_results": {"notes": ["Relaxed ZnGa₂S₄: space group I-4, 7 atoms in the primitive cell, 20.96 Å³ per atom, 3.77 g/cm³", "Neighbours: Zn has 4 S at 2.34 Å [ZnS₄ tetrahedron]. Ga1 has 4 S at 2.29 Å [GaS₄ tetrahedron]. Ga2 has 4 S at 2.28 Å [GaS₄ tetrahedron, angles 107 to 114°]. S has 2 Ga at 2.28 and 2.29 Å and 1 Zn at 2.34 Å. The shortest Zn–Ga distance is 3.72 Å and Ga–Ga 3.72 Å.", "Formation energy: −0.889 eV per atom, from hcp Zn (space group P6_3/mmc), α-Ga (space group Cmce) and orthorhombic S₈ (space group Fddd).", "Magnetism: no moments survive from a start with parallel spins.", "Band gap (r²SCAN): 2.91 eV, direct, at Γ."]}, "run_times": {"this_calculation": ["VASP, r²SCAN single point, 2 runs (7 atoms): 64 s (32 k-points, spin-polarised, light settings) and 2.7 min (128 k-points) on 4 vCPUs (AMD EPYC).", "The learned potential PET-OMat, finite-difference Hessian to precondition DFT's relaxation (7 atoms): 8 s on 4 vCPUs (AMD EPYC).", "VASP, r²SCAN relaxation (7 atoms, 32 k-points, 3 steps): 16 min on 4 vCPUs (AMD EPYC).", "VASP, r²SCAN single point with band energies (7 atoms, 75 k-points, bands at 123 k-points): 7.0 min on 4 vCPUs (AMD EPYC).", "Together these used 1.8 vCPU-hours."]}}